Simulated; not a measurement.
{"formula": "Tl2HfBr6", "space_group": "R-3", "property": "refractive index and optical absorption", "method": {"name": "r²SCAN+rVV10 by independent particles, moved to HSE06's gap, without excitons, local fields, phonons or spin–orbit coupling", "program": "dft", "known_error": "In our tests on 54 crystals with direct gaps over 1.2 eV, it missed the refractive index measured below the gap by 3% on average, while Abbe numbers were about a quarter too high, and absorption near the edge was often only half the measured."}, "notes": ["If p, d or f levels of Tl form a band edge, spin–orbit coupling mixes them, which can brighten a weak or forbidden transition, though not one that parity forbids.", "The onsets rest on HSE06's gap, which is too narrow in such halides, and leave out excitons, which lower a real edge and so take back part of that error. In our tests on five, that gap lay from 1.5 eV under the measured edge of absorption to 0.3 above it.", "In our tests on five halides of Tl or Pb, HSE06's gap with the coupling was 0.4 to 1.0 eV narrower than the measured one.", "Coordinates of k are in the reciprocal axes of the conventional cell.", "The remaining notes are on the crystal's structure and ground state.", "The gap of a halide in r²SCAN+rVV10 is typically 25 to 35% too narrow, by our tests.", "With spin–orbit coupling a gap in r²SCAN+rVV10 is usually too narrow, so it needn't be nearer the real one than the gap without."], "caution": "Some of these results are doubtful; see the notes after them.", "values": {"refractive_index_at_long_wavelengths": 2.12, "electronic_permittivity": 4.48, "refractive_index_at_589_nm": 2.2, "refractive_index_at_589_nm_by_polarisation": {"across c": 2.21, "along c": 2.18}, "birefringence_at_long_wavelengths": 0.023, "birefringence_at_589_nm": 0.027, "abbe_number": 18, "onset_of_direct_absorption_at_1_per_μm_eV": 4.13, "onset_above_band_gap_eV": 0.07, "onset_of_direct_absorption_at_10_per_μm_eV": 4.44, "direct_absorption_at_589_nm_per_μm": 0, "efficiency_of_an_ideal_solar_cell_0.5_μm_thick_by_direct_absorption_percent": 0.0}, "structure": {"cell": {"a": 7.437, "c": 17.742}, "sites": [["Tl", "6c", 0, 0, 0.2557], ["Hf", "3a", 0, 0, 0], ["Br", "18f", 0.113, 0.3266, 0.0839]], "relaxed_in": "r²SCAN+rVV10", "starting_structure": "a calculated one, made by putting other elements into a structure from the Materials Project or the Crystallography Open Database and relaxing it with the learned potential PET-OMat"}, "ground_state": {"method": "r²SCAN+rVV10", "program": "dft", "energy_above_hull_meV_per_atom": 0, "magnetic_order": "none"}, "notes_on_the_results": {"notes": ["Every transition is moved up by 0.71 eV, which makes the least direct gap 4.10 eV, as in HSE06. The band gap in HSE06 is 4.06 eV, and without phonons nothing is absorbed between the two.", "The transition across r²SCAN+rVV10's least direct gap, at a point near k = (0, 0.17, 0.33), is forbidden or nearly so: its Kane energy 2|p|²/m is under 0.01 eV. The first transition at that point whose mean Kane energy is 1 eV or more lies 0.41 eV higher.", "The polarisations' onsets lie close together: their spread, from where one reaches 1 per μm to where all do, is 0.03 eV.", "Up to 11 eV, the mean ε₂, smoothed by 0.1 eV, has peaks of 6.9 at 4.8 eV, 6.2 at 7.7 eV and 3.8 at 10.5 eV.", "Spin–orbit coupling, which is left out, narrows the least direct gap by 0.09 eV, and may move the onsets by as much.", "The remaining notes are on the crystal's structure and ground state.", "The crystal's relaxation moved far from the starting structure.", "The crystal's strongest bonds, judged by their lengths, formed layers before its relaxation, and now form a three-dimensional network."]}, "run_times": {"this_property": ["HSE06 single point with band energies (9 atoms, 3×3×3 k-mesh, bands at 5 k-points): 11 s on 16 vCPUs (AMD EPYC).", "r²SCAN+rVV10 single point with independent-particle optics (9 atoms, 4×4×4 k-mesh, 102 bands, k·p interpolation between the k-points): 48 s on 4 vCPUs (Intel Xeon).", "r²SCAN+rVV10 single point with independent-particle optics (9 atoms, 4×4×4 k-mesh, 1 k-point for the optics, 26 empty bands): 22 s on 4 vCPUs (Intel Xeon).", "Together these used 7.6 vCPU-minutes."]}}